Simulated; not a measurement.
{"formula": "C16H18Cl2N2OZn", "space_group": "P-1", "property": "relaxed structure and formation energy", "method": {"name": "r²SCAN+rVV10", "program": "dft", "known_error": "On molecular and organic crystals with hydrogen in our tests, none with a Hubbard U, it put 14 formation energies 0.1 eV per atom below their measured enthalpies, and made volumes 5% too small, on average. Its competing phases and elements may have used any of our builds. Put on one zero, their energies agreed within 0.13 meV per atom in nine of ten, but about one magnetic run in fifty ended in another state."}, "notes": ["The hull is built from a list of measured and predicted phases of these elements, in the same method. Most of those were relaxed by a learned potential and then loosely by DFT, which in a few left the potential's cell as it was.", "The formation energy leaves out zero-point energy, which matters with so much hydrogen.", "The cohesive energy is relative to free atoms, and not to free molecules.", "An organic compound can lie far above the hull and still keep, since its bonds change only over high barriers.", "The groups are judged by their atoms' distances, and leave out bonds to metals.", "A label such as N1 counts that element's sites, in the structure's order.", "The formation energy is relative to N₂ molecules, H₂ molecules, hcp Zn, graphite, O₂ molecules and Cl₂ molecules.", "Our list of phases has no other structure of this formula, so none was compared."], "caution": "Some of these results are doubtful; see the notes after them.", "values": {"formation_energy_eV_per_atom": -0.201, "energy_above_hull_meV_per_atom": 174, "cohesive_energy_eV_per_atom": 4.75, "band_gap_eV": 1.88, "gap_is_direct": false, "least_direct_gap_eV": 1.94, "density_g_per_cm3": 1.58, "volume_Å3_per_atom": 10.27, "magnetic_order": "none", "covalent_groups_of_non_metals_per_formula_unit": {"C16H18N2O": 1}, "dimensions_of_bonding": 0, "is_polar": false, "nearest_neighbours_Å": {"H–C": 1.08, "N–C": 1.28, "C–O": 1.33, "C–C": 1.38, "N–Zn": 2.05, "Zn–Cl": 2.19}, "neighbours": {"N1 and N2": "2 C at 1.28 to 1.42 Å (120 to 122° apart) and 1 Zn at 2.05 to 2.07 Å", "H1, H2, H3, H4, H5, H6, H7, H8, H9, H10, H11, H12, H13, H14, H15, H16, H17 and H18": "1 C at 1.08 to 1.10 Å", "Zn": "2 N at 2.05 and 2.07 Å and 2 Cl at 2.19 and 2.21 Å [ZnN₂Cl₂, with angles of 80 to 124°]", "C1": "1 H at 1.09 Å, 1 N at 1.28 Å and 1 C at 1.46 Å (N–C–C 119°)", "C2 and C7": "1 N at 1.35 to 1.42 Å and 2 C at 1.38 to 1.46 Å", "C3, C8, C9, C10 and C14": "1 H at 1.08 to 1.09 Å and 2 C at 1.38 to 1.40 Å (C–C–C 118 to 122°)", "C4, C12 and C16": "3 H at 1.09 to 1.10 Å and 1 C at 1.50 Å", "C5": "1 O at 1.33 Å, 1 N at 1.33 Å and 1 C at 1.40 Å", "C6, C11 and C13": "3 C at 1.39 to 1.50 Å", "C15": "3 H (1 at 1.08 and 2 at 1.09 Å) and 1 O at 1.44 Å", "O": "2 C at 1.33 and 1.44 Å (118° apart)", "Cl1 and Cl2": "1 Zn at 2.19 to 2.21 Å"}, "lowest_mixture_of_other_formulas": [{"formula": "C", "share_of_atoms": 0.338}, {"formula": "CH4", "space_group": "I-43m", "share_of_atoms": 0.312, "formation_energy_eV_per_atom": -0.258, "structure_is_from": "the Materials Project"}, {"formula": "NH4Cl", "space_group": "P-43m", "share_of_atoms": 0.3, "formation_energy_eV_per_atom": -0.706, "structure_is_from": "the Materials Project"}, {"formula": "ZnO", "space_group": "P6_3mc", "share_of_atoms": 0.05, "formation_energy_eV_per_atom": -1.665, "structure_is_from": "the Materials Project"}], "energy_above_that_mixture_meV_per_atom": 174}, "measured": ["The calculation began from the structure of COD 4344016 (Dong et al., Inorganic chemistry, 2015, doi:10.1021/acs.inorgchem.5b00661).", "Measured: volume 11.18 Å³/atom (293 K, diffraction)."], "structure": {"cell": {"a": 8.134, "b": 7.866, "c": 14.026, "alpha": 80.3, "beta": 85.1, "gamma": 68.34}, "sites": [["N", "2i", 0.1254, 0.0546, 0.3532], ["N", "2i", 0.1334, 0.8937, 0.1999], ["H", "2i", 0.0838, 0.3628, 0.7483], ["H", "2i", 0.0237, 0.6807, 0.4703], ["H", "2i", 0.1324, 0.5557, 0.2982], ["H", "2i", 0.1405, 0.0306, 0.7876], ["H", "2i", 0.1253, 0.1378, 0.018], ["H", "2i", 0.0623, 0.4112, 0.2406], ["H", "2i", 0.1531, 0.3769, 0.0832], ["H", "2i", 0.2568, 0.1869, 0.5907], ["H", "2i", 0.3245, 0.5071, 0.8347], ["H", "2i", 0.2518, 0.3691, 0.4926], ["H", "2i", 0.3149, 0.8101, 0.6718], ["H", "2i", 0.3201, 0.0408, 0.9486], ["H", "2i", 0.3096, 0.6496, 0.5322], ["H", "2i", 0.2023, 0.3749, 0.8976], ["H", "2i", 0.3305, 0.7689, 0.8977], ["H", "2i", 0.3317, 0.0387, 0.0742], ["H", "2i", 0.4536, 0.1844, 0.525], ["H", "2i", 0.4248, 0.3192, 0.9245], ["Zn", "2i", 0.3369, 0.8855, 0.2818], ["C", "2i", 0.019, 0.0274, 0.7619], ["C", "2i", 0.0312, 0.928, 0.6809], ["C", "2i", 0.0278, 0.7474, 0.5311], ["C", "2i", 0.0549, 0.553, 0.2388], ["C", "2i", 0.1288, 0.1433, 0.4254], ["C", "2i", 0.127, 0.6179, 0.1431], ["C", "2i", 0.1582, 0.7847, 0.1253], ["C", "2i", 0.1915, 0.8218, 0.6426], ["C", "2i", 0.1876, 0.7315, 0.5657], ["C", "2i", 0.173, 0.508, 0.0697], ["C", "2i", 0.2294, 0.8418, 0.0367], ["C", "2i", 0.2536, 0.0241, 0.0184], ["C", "2i", 0.2461, 0.5592, 0.981], ["C", "2i", 0.2712, 0.7276, 0.9656], ["C", "2i", 0.312, 0.222, 0.5197], ["C", "2i", 0.3013, 0.4345, 0.905], ["O", "2i", 0.2914, 0.1145, 0.4514], ["Cl", "2i", 0.4344, 0.5953, 0.3544], ["Cl", "2i", 0.4709, -0.0164, 0.7712]], "relaxed_in": "r²SCAN+rVV10", "before_relaxation": {"source": "a measured one from the Crystallography Open Database", "space_group": "P-1", "cell": {"a": 7.896, "b": 8.027, "c": 15.009, "alpha": 82.46, "beta": 82.35, "gamma": 72.42}, "sites": [["N", "2i", 0.1269, 0.0472, 0.3487], ["N", "2i", 0.1479, 0.8737, 0.2059], ["H", "2i", 0.0211, 0.4915, 0.7815], ["H", "2i", 0.0373, 0.6861, 0.4982], ["H", "2i", 0.0658, 0.6146, 0.2699], ["H", "2i", 0.1004, 0.0027, 0.8033], ["H", "2i", 0.1353, 0.122, 0.0504], ["H", "2i", 0.1753, 0.4265, 0.2438], ["H", "2i", 0.1837, 0.4114, 0.0648], ["H", "2i", 0.2122, 0.1924, 0.5718], ["H", "2i", 0.2472, 0.5452, 0.848], ["H", "2i", 0.2816, 0.3163, 0.4957], ["H", "2i", 0.2829, 0.7872, 0.6939], ["H", "2i", 0.2909, 0.0724, 0.9732], ["H", "2i", 0.294, 0.6345, 0.5706], ["H", "2i", 0.298, 0.3721, 0.9131], ["H", "2i", 0.3187, 0.8097, 0.9165], ["H", "2i", 0.3335, 0.0481, 0.074], ["H", "2i", 0.4167, 0.1497, 0.5398], ["H", "2i", 0.4413, 0.4704, 0.8773], ["Zn", "2i", 0.3416, 0.859, 0.2924], ["C", "2i", 0.0035, 0.0184, 0.7707], ["C", "2i", 0.0234, 0.9201, 0.6926], ["C", "2i", 0.0352, 0.7441, 0.5482], ["C", "2i", 0.0879, 0.5333, 0.2251], ["C", "2i", 0.1213, 0.1378, 0.4184], ["C", "2i", 0.1569, 0.6133, 0.1352], ["C", "2i", 0.1769, 0.7797, 0.1261], ["C", "2i", 0.1816, 0.8047, 0.6644], ["C", "2i", 0.188, 0.7144, 0.591], ["C", "2i", 0.1985, 0.5229, 0.06], ["C", "2i", 0.2344, 0.8583, 0.0438], ["C", "2i", 0.2499, 0.0417, 0.0345], ["C", "2i", 0.2619, 0.5917, 0.9768], ["C", "2i", 0.2773, 0.7608, 0.9716], ["C", "2i", 0.2988, 0.1967, 0.5208], ["C", "2i", 0.3171, 0.4851, 0.8965], ["O", "2i", 0.2772, 0.0938, 0.4532], ["Cl", "2i", 0.4003, 0.6031, 0.3743], ["Cl", "2i", 0.4376, 0.0415, 0.7698]]}}, "notes_on_the_results": {"notes": ["DFT reaches this structure both by itself and after a learned potential has taken the relaxation's first steps. No distortion of lower symmetry was looked for, except any that an order of spins or orbitals brings, so the crystal may be unstable against one.", "The crystal's relaxation moved far from the starting structure.", "Its volume ends 8% smaller and its cell's c ends 7% shorter than in the measured structure from which it began. The calculation leaves out thermal and zero-point expansion.", "The strongest bonds, judged by their lengths, form separate ZnC₁₆ON₂H₁₈Cl₂ groups, and the shortest contact between those is H–H at 2.31 Å. Between atoms other than H it is C–Cl at 3.33 Å.", "No moments survive from a start with parallel spins.", "The band gap is indirect, from Γ to the zone-boundary point k = (0.5, 0, 0). The least direct gap lies at Γ. Here k is in the reciprocal axes of the conventional cell.", "In our tests on crystals of molecules, so narrow a gap in r²SCAN+rVV10 was typically 25 to 40% narrower than HSE06's, which may itself be too narrow."]}, "run_times": {"relaxation_and_ground_state": ["The learned potential PET-MAD, first guess at the structure, which DFT may not use (80 atoms): 85 s on 4 vCPUs (AMD EPYC).", "r²SCAN+rVV10 single point, 2 runs (80 atoms, 12 k-points, spin-polarised): 16 to 24 s each on 16 vCPUs.", "r²SCAN+rVV10 relaxation, 5 runs (80 atoms): from 7 s (12 k-points, 2 steps) to 45 s (12 k-points, 15 steps) on 16 vCPUs (AMD EPYC), summing to 2.3 min.", "r²SCAN+rVV10 single point with band energies, 2 runs (80 atoms, 12 k-points): 13 s (bands at 45 k-points) and 31 s (bands at 65 k-points) on 16 vCPUs (AMD EPYC).", "Together these used 65 vCPU-minutes."]}}